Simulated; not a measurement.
{"formula": "Ag2WS4", "space_group": "I-42m", "property": "electric field gradients and quadrupole couplings", "method": {"name": "r²SCAN+rVV10", "program": "dft", "known_error": "In our tests on 74 crystals, 83 quadrupole couplings of various elements lay typically 10% from the measured ones, and within 25% four times in five, though small ones can be far off."}, "notes": ["The gradients are for atoms at rest. Vzz is the tensor's principal value of largest size. A coupling is the size of eQVzz/h, for the isotope's tabulated quadrupole moment Q (Stone, IAEA, INDC(NDS)-0833, 2021).", "Spin–orbit coupling is left out, which can move the gradients at and beside W. In our tests it moved some heavy elements' by next to nothing, and Bi's in Bi₂Se₃ by over half.", "We haven't compared a gradient at W with measurement, so the known error doesn't cover it.", "The remaining notes are on the crystal's structure and ground state.", "r²SCAN+rVV10 puts Cu's and Ag's filled d levels too high, so such a compound's gap is typically 0.6 to 1.1 eV too narrow, and can close."], "caution": "The crystal's structure or ground state is in some doubt; see the notes after the results.", "structure": {"cell": {"a": 5.911, "c": 9.596}, "sites": [["Ag", "4c", 0, 0.5, 0], ["W", "2a", 0, 0, 0], ["S", "8i", 0.2115, 0.2115, 0.1429]], "relaxed_in": "r²SCAN+rVV10", "starting_structure": "a guess, made by putting other elements into another crystal's structure, and relaxing or resizing it with learned potentials"}, "values": {"sites": {"Ag": {"Vzz_1e21_V_per_m2": -5.18, "asymmetry": 0.12}, "W": {"Vzz_1e21_V_per_m2": -9.61, "asymmetry": 0.0}, "S": {"Vzz_1e21_V_per_m2": -3.47, "asymmetry": 0.71, "Vzz_axis": "at 63° to its shortest bond (to W)", "isotope": "33S", "quadrupole_coupling_size_MHz": 5.82, "highest_NQR_line_MHz": 3.15}}}, "ground_state": {"method": "r²SCAN+rVV10", "program": "dft", "energy_above_hull_meV_per_atom": 106, "magnetic_order": "none"}, "notes_on_the_results": {"notes": ["By Löwdin's projections, S's p orbital along the axis of Vzz holds 1.57 electrons, and the two across it 1.50 each on average. These counts move charge from anions to cations, so they compare only between sites with like neighbours, and to about 0.03 electron. In our tests an imbalance of under 0.2 electron followed the gradient poorly.", "The remaining notes are on the crystal's structure and ground state.", "Only estimates put some other structures of this formula higher, so one may still be lower. They rest partly on a stored DFT result in the DFT code's r²SCAN, shifted by a fit to the scale of the DFT code's r²SCAN+rVV10, and partly on a structure that a learned potential relaxed, and DFT didn't."]}, "run_times": {"this_property": ["r²SCAN+rVV10 single point with electric field gradients (7 atoms, 245 k-points): 25 s on 4 vCPUs (Intel Xeon).", "r²SCAN+rVV10 single point (7 atoms, 245 k-points): 31 s on 4 vCPUs (Intel Xeon).", "Together these used 3.7 vCPU-minutes."]}}